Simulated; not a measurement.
{"formula": "Na3VO4·3H2O", "space_group": "R3", "property": "refractive index and optical absorption", "method": {"name": "r²SCAN by independent particles, moved to HSE06's gap, without excitons, local fields, phonons or spin–orbit coupling", "program": "dft", "known_error": "In our tests on 54 crystals with direct gaps over 1.2 eV, it missed the refractive index measured below the gap by 3% on average, while Abbe numbers were about a quarter too high, and absorption near the edge was often only half the measured."}, "notes": ["The onsets share the error of HSE06's gap. In our tests on 35 oxides of early transition metals to which it gave over 4 eV, HSE06's gap was always wider than the measured one, mostly an edge of absorption, by 1.0 eV on average.", "Coordinates of k are in the reciprocal axes of the conventional cell.", "The remaining notes are on the crystal's structure and ground state.", "In a chromate or an alkali metal's vanadate, the gap in r²SCAN can be too wide, as four were by 15 to 23% in our tests."], "values": {"refractive_index_at_long_wavelengths": 1.68, "electronic_permittivity": 2.83, "refractive_index_at_589_nm": 1.71, "refractive_index_at_589_nm_by_polarisation": {"across c": 1.69, "along c": 1.74}, "birefringence_at_long_wavelengths": 0.049, "birefringence_at_589_nm": 0.052, "abbe_number": 35, "onset_of_direct_absorption_at_1_per_μm_eV": 5.73, "onset_above_band_gap_eV": 0.02, "onset_of_direct_absorption_at_10_per_μm_eV": 5.76, "direct_absorption_at_589_nm_per_μm": 0, "efficiency_of_an_ideal_solar_cell_0.5_μm_thick_by_direct_absorption_percent": 0.0}, "structure": {"cell": {"a": 8.438, "c": 7.711}, "sites": [["Na", "9b", 0.0188, 0.2317, 0], ["V", "3a", 0, 0, 0.5888], ["O", "3a", 0, 0, 0.8089], ["O", "9b", 0.0831, 0.2171, 0.5048], ["O", "9b", 0.1243, 0.6891, 0.8624], ["H", "9b", 0.0145, 0.6748, 0.1863], ["H", "9b", 0.0371, 0.8336, 0.3049]], "relaxed_in": "r²SCAN", "starting_structure": "a calculated one from the Materials Project"}, "ground_state": {"method": "r²SCAN", "program": "dft", "energy_above_hull_meV_per_atom": 0, "magnetic_order": "none"}, "notes_on_the_results": {"notes": ["Every transition is moved up by 1.27 eV, which makes the least direct gap 5.73 eV, as in HSE06. That is also its band gap, to within 0.02 eV.", "The transition across r²SCAN's least direct gap, at a point near k = (0, 1, 0.38), is weak: its Kane energy 2|p|²/m is 0.40 eV, as a mean over polarisations (0.29 across c and 0.63 along c). Several states lie at each end, and the Kane energy is summed over those at one end. The first transition at that point whose mean Kane energy is 1 eV or more lies 1.76 eV higher. But absorption is strong just above that gap, so the transition across the least direct gap doesn't describe the edge.", "Up to 13 eV, the mean ε₂, smoothed, has 6 peaks, of which the lowest in energy and the most prominent are 4.7 at 6.0 eV, 3.2 at 7.5 eV, 4.9 at 8.2 eV and 4.9 at 9.0 eV."]}, "run_times": {"this_property": ["HSE06 single point with band energies (17 atoms, 54 k-points, bands at 4 k-points): 19 s on 16 vCPUs (AMD EPYC).", "r²SCAN single point with independent-particle optics, 2 runs (17 atoms, 5×5×5 k-mesh): 15 s (1 k-point for the optics, 31 empty bands) and 1.9 min (46 empty bands) on 4 vCPUs.", "Together these used 14 vCPU-minutes."]}}